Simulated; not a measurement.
{"formula": "Na5Li3Ti5O14", "space_group": "P1", "property": "Bader charges", "method": {"name": "r²SCAN, with Bader's analysis of the density", "program": "our DFT code", "known_error": "In our tests on over 100 crystals, our DFT code's and VASP's mean charges of an element differed by 0.01 e in the median, and by about 0.3 e at most, in perchlorates, where our DFT code's match a calculation with all the electrons."}, "notes": ["Sites are numbered by element in the order of the structure's list, and are given only where an element's atoms differ by 0.05 e or more.", "A Bader charge is not an oxidation state: in a salt it's usually smaller, and in an alloy it also counts how the atoms share the space.", "Our own script averages the atoms' charges, and gives any maximum of the density on a bond between two like atoms of a non-metal or metalloid to those atoms.", "The remaining notes are on the crystal's structure and ground state.", "In a wide-gap oxide of Ti, V, Nb, Ta, Mo or W, the gap in r²SCAN is typically 0 to 15% below the measured edge of absorption, by our tests."], "caution": "The crystal's structure or ground state is in some doubt; see the notes after the results.", "values": {"mean_charges_e": {"Na": 0.87, "Li": 0.9, "Ti": 2.3, "O": -1.32}, "charges_of_unlike_sites_e": {"O1": -1.36, "O2": -1.28, "O3": -1.33, "O4": -1.36, "O5": -1.28, "O6": -1.38, "O7": -1.33, "O8": -1.31, "O9": -1.32, "O10": -1.33, "O11": -1.31, "O12": -1.35, "O13": -1.28, "O14": -1.31}, "mean_basin_volumes_Å3": {"Na": 7.6, "Li": 3.2, "Ti": 6.9, "O": 14.6}}, "structure": {"cell": {"a": 5.177, "b": 6.967, "c": 8.153, "alpha": 90.22, "beta": 101.2, "gamma": 97.33}, "sites": [["Na", "1a", 0, 0, 0], ["Na", "1a", 0.1336, 0.3091, 0.3158], ["Na", "1a", 0.3977, 0.8459, 0.849], ["Na", "1a", 0.5607, 0.1368, 0.144], ["Na", "1a", 0.8429, 0.7109, 0.7136], ["Li", "1a", 0.0542, 0.1527, 0.6438], ["Li", "1a", 0.3434, 0.7119, 0.2153], ["Li", "1a", 0.6619, 0.4691, 0.4171], ["Ti", "1a", 0.1866, 0.4259, 0.9309], ["Ti", "1a", 0.498, 0.9894, 0.4971], ["Ti", "1a", 0.6134, 0.282, 0.7692], ["Ti", "1a", 0.7632, 0.5798, 0.0864], ["Ti", "1a", 0.9371, 0.8595, 0.3701], ["O", "1a", 0.0847, 0.6738, 0.9819], ["O", "1a", 0.1682, 0.8833, 0.5768], ["O", "1a", 0.2385, 0.9821, 0.2843], ["O", "1a", 0.32, 0.1796, 0.8792], ["O", "1a", 0.4319, 0.2691, 0.5539], ["O", "1a", 0.4558, 0.4499, 0.1598], ["O", "1a", 0.5269, 0.5366, 0.8549], ["O", "1a", 0.6121, 0.7512, 0.4552], ["O", "1a", 0.6929, 0.8286, 0.1226], ["O", "1a", 0.7036, 0.0262, 0.7308], ["O", "1a", 0.796, 0.1014, 0.4036], ["O", "1a", 0.8921, 0.3121, 0.0257], ["O", "1a", 0.9479, 0.4033, 0.7208], ["O", "1a", 0.9719, 0.5952, 0.3061]], "relaxed_in": "r²SCAN", "starting_structure": "a calculated one from the Materials Project"}, "ground_state": {"method": "r²SCAN", "program": "our DFT code", "energy_above_hull_meV_per_atom": 17, "magnetic_order": "none"}, "notes_on_the_results": {"notes": ["The remaining notes are on the crystal's structure and ground state.", "Learned potentials relaxed some other structures of this formula and put them higher, and DFT didn't calculate them, so one may still be lower."]}, "run_times": {"this_property": ["Our DFT code, r²SCAN single point with Bader charges (27 atoms, 144 k-points): 54 s on 16 vCPUs (Intel Xeon)."]}}